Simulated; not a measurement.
{"formula": "LiMg2RuH7", "space_group": "P6_3/mmc", "property": "point defect", "of": {"defect": "Mg vacancy"}, "method": {"name": "HSE06 supercell at one k-point, with the atoms held where r²SCAN left them after a search in PBEsol, and corrected for its size", "program": "VASP 6.6.1, with our DFT code for the band gap and the permittivities, and pydefect 0.10.1 for the correction"}, "notes": ["Charges from +2 to −2 were calculated, in a supercell of 88 atoms whose images lie 9.4 Å apart. There, at one mean-value k-point, away from Γ, VASP relaxed 26 defect structures with PBEsol, and then, with r²SCAN, the best at each charge that the defect held. A relaxation stops, often at its first step in the second functional, once it is predicted to gain under 4 meV more in the first or 8 meV in the second, and that gain is counted. One that runs out of steps may have up to 50 meV left. The size correction (after Kumagai and Oba) uses a static permittivity of 6 to 22 by axis.", "In such a compound of Ru, HSE06's gap may be too wide as well as too narrow, and the levels' depths err with it.", "The remaining notes are on the crystal's structure and ground state.", "The gap in r²SCAN is typically 20 to 30% too narrow, by our tests."], "caution": "Some of these results are doubtful; see the notes after them.", "values": {"host_band_gap_eV": 4.54, "stable_charges": null, "transition_levels": [{"charges": "+2/0", "above_valence_band_eV": null, "below_conduction_band_eV": null}, {"charges": "0/-2", "above_valence_band_eV": 2.85, "below_conduction_band_eV": 1.7}]}, "structure": {"cell": {"a": 4.676, "c": 10.605}, "sites": [["Li", "2b", 0, 0, 0.25], ["Mg", "4f", "1/3", "2/3", 0.0755], ["Ru", "2a", 0, 0, 0], ["H", "2c", "1/3", "2/3", 0.25], ["H", "12k", 0.1658, 0.3316, 0.5951]], "relaxed_in": "r²SCAN", "starting_structure": "a measured one, of the deuterated compound, from the Crystallography Open Database"}, "ground_state": {"method": "r²SCAN", "program": "our DFT code", "energy_above_hull_meV_per_atom": 0, "magnetic_order": "none"}, "notes_on_the_results": {"notes": ["VASP then ran HSE06 on five of the defect's structures and on the perfect cell, with the atoms held. Those are the states that were stable in r²SCAN or might become so, and the hybrid hasn't tested any other charge. The valence-band top is the perfect cell's highest level, moved by r²SCAN's step from its k-point to the true top, and the gap of 4.5 eV is HSE06's by our DFT code.", "The study in r²SCAN has these doubts. At a charge of +2, but for the move of the valence-band top to HSE06's, holes are bound hardly more deeply than in the perfect crystal, if at all, and may lie on the host. So that charge isn't counted. With the Fermi level at the valence-band top, Ru on Mg's site and a distant vacancy of Ru together cost 2.9 eV less, so there this vacancy may turn into such a pair. With the Fermi level at the valence-band top, Li on Mg's site and a distant vacancy of Li together cost 7.7 eV less, so there this vacancy may turn into such a pair. Whether a charge more positive than 0 is stable isn't known, since that turns on an energy that this method can't give. The hybrid ran only on its structures, so a level beside a charge of +2 isn't settled here either.", "As the Fermi level rises through the gap, the defect's charge seems to go from +2 to 0, then −2. (+2/0) isn't settled, and came out 1.57 eV above the valence-band top and 2.98 eV below the conduction-band bottom. It takes more than one electron at once (negative U), and there the charge +1 lies 0.34 eV higher. (0/−2) lies 2.85 eV above the valence-band top and 1.70 eV below the conduction-band bottom. It takes more than one electron at once (negative U), and there the charge −1 lies 1.24 eV higher.", "Counting from the valence-band top, the study from r²SCAN's energies, in the same gap, has (+2/0) at 1.62 eV; (0/−2) at 2.87 eV. Not all of that study's levels are settled.", "At a charge of −2, its nearest H (at first 1.85 Å away) moves about 0.15 Å outwards. At a charge of 0, one H atom nearby moves 2.6 Å, into the empty site, and then has 1 Ru at 1.61 Å and 2 H at 1.71 to 1.79 Å. At a charge of +2, one H atom nearby moves 2.3 Å, into the empty site, and then has 1 Ru at 1.62 Å and 2 H at 1.76 Å, while one other H atom moves 2.1 Å.", "At a charge of +2 at least one starting structure didn't settle, or rearranged the whole cell, and is left out. At a charge of 0 or above, the vacancy's holes can bond the anions around it in many ways. So further starting structures brought those anions together, or moved one towards the empty site. The most promising new structures, if any, were also relaxed in r²SCAN, and count where it finds them clearly lower. A still lower one isn't ruled out.", "At a charge of 0 and +2 it has in effect become H on Mg's site beside a vacancy of H. No barrier to that change was calculated, so a plain vacancy may persist, with other levels. Only the nearest neighbours are listed, so longer bonds may be left out."], "on_the_method": {"known_error": "This sort of defect wasn't checked systematically, but donors' levels deeper than 0.1 eV were 0.3 eV from measured ones on average, and anion vacancies' 0.5 eV."}}, "run_times": {"this_property": ["Our DFT code, r²SCAN single point (22 atoms, 75 k-points): 7 s on 4 vCPUs (Intel Xeon).", "Our DFT code, HSE06 single point with band energies (22 atoms, 32 k-points, bands at 1 k-point): 15 s on 16 vCPUs (Intel Xeon).", "Our DFT code, r²SCAN single point with band energies (22 atoms, 108 k-points, bands at 4 k-points): 9 s on 4 vCPUs (Intel Xeon).", "Our DFT code, r²SCAN DFPT Γ-point phonons, permittivity and Born charges with their ground state (22 atoms, 75 k-points, further k-points of its own for the field's response): 27 s on 16 vCPUs (AMD EPYC).", "pydefect, finite-size charge corrections, 29 runs: 2 to 4 s each on 4 vCPUs, summing to 82 s.", "Its runs, timed or not, include those on the perfect crystal, and the semilocal search for the defect's structures."]}}